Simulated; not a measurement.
{"formula": "Sc2Co3Pd", "space_group": "P6_3/mmc", "property": "magnetic ground state among collinear orders", "method": {"name": "r²SCAN", "program": "dft", "known_error": "On metals of V to Ni other than oxides and halides in our tests, it told rightly whether a magnet has a net moment or is an antiferromagnet in 82 of 96, made strong magnets' net moments 14% too large on average, and gave moments to 13 of 22 that have no magnetic order. Its competing phases and elements may have used any of our builds. Put on one zero, their energies agreed within 0.13 meV per atom in nine of ten, but about one magnetic run in fifty ended in another state."}, "notes": ["The moments are spins alone, and a site's is that within a sphere whose radius is about 0.4 of its atom's shortest bond.", "Moments that are too large can reverse the polarisation's sign, as they do in iron.", "r²SCAN puts the magnetic metals Cr, Fe and Co too low in energy beside many of their compounds, so one that has been made can seem unstable, most of all where that element is among its competing phases.", "In our tests r²SCAN made most magnetic metals' net moments too large, a few by over half. A weak moment can be several times too large, and even a large one may not be real."], "caution": "Some of these results are doubtful; see the notes after them.", "values": {"magnetic_order": "ferromagnetic", "kind_of_order_is_decided_in_this_method": true, "net_moment_μB_per_formula_unit": 3.29, "magnetisation_T": 0.44, "site_moments_μB": {"Sc": -0.38, "Co": 1.65, "Pd": 0.03}, "spin_polarisation_at_fermi_level_percent": -28, "list_of_orders": [{"order": "parallel spins", "energy_meV_per_magnetic_atom": 0}, {"order": "spins opposed in none of the Co–Co pairs at 2.36 Å, none at 2.45 Å and half at 4.62 Å", "energy_meV_per_magnetic_atom": 14.0}, {"order": "spins opposed in none of the Co–Co pairs at 2.36 Å, none at 2.45 Å and all at 4.62 Å", "energy_meV_per_magnetic_atom": 25}, {"order": "spins opposed in none of the Co–Co pairs at 2.36 Å, 2/3 at 2.45 Å and 1/3 at 4.62 Å", "energy_meV_per_magnetic_atom": 136}]}, "structure": {"cell": {"a": 4.812, "c": 8.795}, "sites": [["Sc", "4f", "1/3", "2/3", 0.0782], ["Co", "6h", 0.8301, 0.6602, 0.25], ["Pd", "2a", 0, 0, 0]], "relaxed_in": "r²SCAN", "starting_structure": "a calculated one from the Alexandria database"}, "ground_state": {"method": "r²SCAN", "program": "dft", "energy_above_hull_meV_per_atom": 32}, "notes_on_the_results": {"notes": ["By their coarse meshes of k-points, the list's energies can be several meV off.", "The polarisation is averaged over about 0.1 eV, and is negative since it favours the minority spin.", "The opposed moments on Sc are too small to count in the order's name, and over 0.5 μB they would make it ferrimagnetic.", "This is the lowest state found from 11 collinear starts. The list's distances and energies, per Co, are from rougher runs with fewer k-points, on the structure relaxed from parallel spins. With the two compared states relaxed and with the full k-points, the best other state lies 13.8 meV per Co higher. The list leaves out further states, from +157 up."]}}